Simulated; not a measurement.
{"material": "amorphous SiO₂/largely crystalline HfO₂ with an oxide layer of 75% Dy and 25% Ta", "family": "dipole layers between amorphous silica and largely crystalline hafnia", "design": {"dopant": "Dy", "codopant": "Ta", "share": 25}, "added_cations_1e14_per_cm2": {"Dy": 5.44, "Ta": 1.81}, "method": "Learned potentials made this structure. NEP89 quenched the two films, and PET-MAD relaxed them, and then, with every mass set to 25 u, melted the middle of the stack at 5000 K, held it at 3200 K for 4.5 ps, cooled it to 1400 K in 9 ps and then to 100 K, and relaxed it. r²SCAN in our DFT code at 500 eV (PAW, Γ point, dipole correction) then relaxed it for up to 12 steps, towards 0.12 eV/Å. Atoms tagged 0 stayed where the potentials put them, and those tagged 2 moved as one body. The undoped stacks' and crystalline oxides' values were calculated beforehand in our DFT code, with the same PAW files. A threshold shift is the vacuum step of a blank, which is the same stack with a layer of HfO₂, less this stack's. The learned potential is poor for open 4f shells, so it melted Y in place of Dy, and only the DFT relaxation tells the two apart. There Dy is trivalent, with its 4f electrons held in the core, so their levels are left out of the gap.", "check_against_measurements": "This method missed its check: for six elements, differences between mean shifts were 0.32 V off, where 0.25 was allowed and predicting no change gives 0.44. That supports a large change's direction, and not its size. The other quantities are unchecked. Measured with Dy alone, in other stacks: about −0.25 V from a 1 nm cap, of which an unknown share reached the interface (Van Elshocht et al., Journal of Vacuum Science and Technology B 27, 209, 2009).", "limits": "There is no silicon channel, gate metal or fixed charge, and the layer was put at the interface by hand. The potentials have no explicit long-range electrostatics. PET-MAD's energies favour large dipoles more than r²SCAN's do, so it probably exaggerates differences between layers. The slab's free faces can set its gap. The melt's height is fixed by an assumed volume for each oxide, which the added thickness mostly repeats.", "note": "This is one small glass. Its step scatters from glass to glass by 0.6 to 1.2 V, depending on the layer, so only the mean of many is a prediction. A state's shares are as our DFT code divides it among the atoms, and another division would give other shares.", "caution": "Some of these results are doubtful; see the notes after them.", "zero_of_the_shifts": "The blank only adds HfO₂ to HfO₂, which should shift nothing, yet its vacuum step lies 0.26 ± 0.05 V from that of the stack with no layer, for an unknown cause. So the zero of these shifts is unsure by about that much, and those from the blank were mostly more negative than the measured ones.", "threshold_shift_of_all_cells_V": {"mean": -0.302, "standard_error": 0.072, "cells": 127, "mean_from_the_stack_with_no_layer": -0.039}, "r2SCAN": {"vacuum_step_hafnia_less_silica_eV": -0.096, "slab_gap_eV": 3.777, "highest_filled_state_shares": {"O": 0.95, "Si": 0.01, "Hf": 0.03, "Ta": 0.0, "Dy": 0.01}, "lowest_empty_state_shares": {"O": 0.58, "Si": 0.4, "Hf": 0.0, "Ta": 0.0, "Dy": 0.02}, "threshold_shift_V": -1.544, "largest_force_left_eV_per_angstrom": 1.017, "dopants": {"Dy": {"effective_coordination_number": 5.59, "oxygen_bond_angstrom": 2.268, "share_of_its_oxygens_on_Si": 0.4, "share_of_its_oxygens_on_Hf": 0.56}, "Ta": {"effective_coordination_number": 4.62, "oxygen_bond_angstrom": 1.908, "share_of_its_oxygens_on_Si": 0.11, "share_of_its_oxygens_on_Hf": 0.56}}, "Si_O_Si_bridges": 42, "oxygens_on_one_Si": 11, "O_O_bonds": 0}, "HSE06_on_that_structure": {"vacuum_step_hafnia_less_silica_eV": -0.159, "slab_gap_eV": 4.815}, "structure_from_the_learned_potentials": {"cell_angstrom": [10.5, 10.5, 29.0], "elements": "O O Si O Si O Si O O O O Si O Si O O Si O O O O O O Si O O O O Si O O O Si Si Si O O Si O O Si O Si O O Si Si O O Si O Si Si O Si Si O O O O O O O O O O O Si O O Si Si O O Hf Hf O O O Hf Hf O O O O Hf Hf O Hf O Hf Hf O O O O O O O Hf Hf O O O O O O O O O Hf Hf O O O Hf Hf O O Hf O Hf O O O O Hf O Hf Hf O Hf Hf O O O O O Hf O Hf O O O O O Ta Dy Dy Dy O O O Dy Dy O O O Dy O O O Ta O O O", "tags": "0000110011101101010100000011000010000101101100111010111101000110010010101112212211121221222121112122111121111221121212222122211122211222121212211111111111111111111111", "positions_angstrom": [[2.664, 7.051, 7.514], [5.564, 3.476, 7.986], [6.219, 0.589, 7.016], [2.446, 10.055, 8.926], [4.158, 2.616, 11.74], [6.366, 0.603, 10.537], [6.163, 3.412, 6.485], [1.375, 8.033, 5.482], [0.345, 3.456, 12.898], [6.796, 6.947, 10.122], [0.006, 7.65, 11.967], [8.824, 4.387, 7.303], [5.428, 6.97, 12.33], [6.177, 6.166, 13.544], [7.292, 1.156, 8.128], [0.982, 5.341, 11.104], [5.41, 6.345, 5.992], [4.159, 6.957, 9.909], [6.736, 7.254, 5.683], [0.174, 9.79, 10.375], [0.376, 8.959, 7.733], [8.032, 5.595, 7.983], [9.531, 3.603, 8.544], [0.558, 3.048, 8.566], [3.46, 4.846, 8.564], [6.916, 9.828, 6.281], [5.276, 2.767, 12.896], [5.047, 5.376, 14.315], [0.179, 8.973, 6.135], [4.008, 6.889, 5.298], [3.392, 2.081, 8.586], [5.607, 4.732, 5.668], [1.232, 3.786, 11.549], [7.649, 8.38, 6.473], [3.836, 6.4, 8.442], [9.908, 4.815, 6.163], [5.872, 1.86, 6.019], [10.209, 9.27, 11.892], [5.21, 6.528, 7.59], [1.377, 7.621, 9.754], [0.412, 3.941, 14.547], [7.77, 8.082, 8.084], [5.41, 7.468, 10.818], [9.432, 6.656, 9.818], [9.162, 8.438, 5.836], [3.307, 0.58, 7.964], [8.009, 6.813, 9.06], [9.318, 0.098, 14.95], [9.945, 5.215, 14.614], [0.934, 4.253, 6.057], [1.886, 4.132, 15.178], [4.21, 3.451, 8.85], [7.232, 1.567, 9.677], [5.939, 10.47, 13.142], [1.107, 9.135, 9.185], [5.326, 10.477, 11.655], [0.987, 2.714, 5.436], [4.77, 3.297, 10.374], [1.383, 4.032, 7.587], [1.86, 5.415, 5.424], [4.829, 0.07, 7.712], [0.969, 2.965, 10.139], [7.966, 2.655, 10.483], [2.594, 0.757, 6.509], [7.766, 3.491, 6.504], [7.012, 7.211, 14.533], [0.278, 0.039, 5.628], [2.464, 6.873, 5.894], [4.022, 0.98, 11.557], [0.528, 1.597, 7.817], [0.325, 6.76, 10.668], [1.073, 1.298, 6.287], [6.834, 0.196, 16.046], [2.29, 3.557, 19.657], [8.624, 5.286, 19.47], [2.39, 8.768, 23.282], [0.919, 8.771, 21.888], [2.063, 1.678, 18.014], [8.89, 8.779, 21.681], [2.392, 1.766, 23.281], [8.636, 8.761, 19.519], [9.891, 1.538, 17.886], [4.74, 9.014, 18.025], [1.244, 0.019, 23.702], [10.192, 2.871, 15.593], [2.391, 5.264, 23.279], [10.307, 3.517, 22.166], [4.785, 3.498, 19.984], [7.644, 5.269, 23.266], [3.689, 7.016, 23.651], [5.054, 7.018, 22.176], [3.409, 1.748, 19.567], [3.687, 0.017, 23.656], [7.467, 3.612, 19.642], [10.141, 8.721, 18.156], [4.538, 7.226, 16.346], [8.89, 1.768, 21.684], [7.32, 5.218, 12.901], [0.922, 5.266, 21.883], [5.051, 0.018, 22.178], [3.338, 5.243, 19.592], [1.078, 10.388, 16.273], [2.022, 8.174, 15.165], [2.252, 7.035, 19.921], [3.636, 8.772, 21.695], [7.493, 6.978, 19.747], [10.031, 6.963, 20.047], [5.09, 3.306, 16.285], [4.791, 10.459, 20.102], [6.166, 8.769, 21.882], [5.055, 3.517, 22.175], [0.839, 0.052, 18.32], [4.923, 1.616, 18.202], [6.168, 1.766, 21.889], [10.0, 3.537, 19.842], [10.309, 7.018, 22.164], [3.485, 8.846, 19.671], [8.941, 7.021, 23.634], [6.498, 0.016, 23.7], [7.643, 8.769, 23.267], [8.894, 5.27, 21.681], [5.985, 7.036, 18.262], [1.244, 3.518, 23.702], [8.939, 0.021, 23.644], [3.64, 1.765, 21.695], [2.245, 10.457, 19.819], [8.656, 1.612, 16.02], [10.026, 0.073, 20.017], [7.645, 1.767, 23.271], [10.306, 0.021, 22.168], [3.688, 3.514, 23.651], [6.206, 0.014, 18.02], [8.678, 1.871, 19.523], [6.168, 5.269, 21.881], [6.499, 3.522, 23.697], [1.246, 7.015, 23.697], [4.816, 7.098, 19.956], [8.938, 3.52, 23.637], [0.845, 7.028, 18.485], [3.64, 5.264, 21.695], [5.913, 3.488, 18.182], [0.922, 1.769, 21.886], [6.5, 7.02, 23.695], [7.551, 0.072, 19.519], [8.694, 9.558, 12.294], [9.586, 8.084, 15.233], [3.433, 8.728, 16.317], [7.621, 9.331, 14.19], [5.374, 1.579, 14.94], [7.465, 3.22, 12.635], [7.236, 5.441, 17.648], [2.218, 8.652, 17.908], [2.092, 5.485, 17.836], [0.86, 3.508, 17.885], [8.645, 6.217, 15.842], [4.734, 5.248, 18.102], [0.704, 9.847, 13.08], [5.091, 9.05, 10.959], [3.774, 5.044, 15.92], [7.438, 2.029, 17.723], [2.747, 3.37, 11.987], [7.493, 2.406, 14.619], [0.423, 9.346, 14.902], [7.278, 8.605, 17.879], [9.91, 5.59, 17.829], [4.12, 10.262, 15.613]]}, "structure_after_r2SCAN": {"cell_angstrom": [10.5, 10.5, 29.0], "elements": "O O Si O Si O Si O O O O Si O Si O O Si O O O O O O Si O O O O Si O O O Si Si Si O O Si O O Si O Si O O Si Si O O Si O Si Si O Si Si O O O O O O O O O O O Si O O Si Si O O Hf Hf O O O Hf Hf O O O O Hf Hf O Hf O Hf Hf O O O O O O O Hf Hf O O O O O O O O O Hf Hf O O O Hf Hf O O Hf O Hf O O O O Hf O Hf Hf O Hf Hf O O O O O Hf O Hf O O O O O Ta Dy Dy Dy O O O Dy Dy O O O Dy O O O Ta O O O", "tags": "0000110011101101010100000011000010000101101100111010111101000110010010101112212211121221222121112122111121111221121212222122211122211222121212211111111111111111111111", "positions_angstrom": [[2.664, 7.051, 7.514], [5.564, 3.476, 7.986], [6.219, 0.589, 7.016], [2.446, 10.055, 8.926], [4.0, 2.655, 11.66], [6.215, 0.862, 10.506], [6.163, 3.412, 6.485], [1.375, 8.033, 5.482], [0.208, 3.356, 12.716], [6.79, 6.933, 10.074], [-0.175, 7.737, 11.879], [8.824, 4.387, 7.303], [5.708, 7.386, 12.278], [5.906, 6.408, 13.589], [7.292, 1.156, 8.128], [0.899, 5.374, 11.062], [5.41, 6.345, 5.992], [4.187, 6.936, 9.922], [6.736, 7.254, 5.683], [0.04, 9.837, 10.222], [0.376, 8.959, 7.733], [8.032, 5.595, 7.983], [9.531, 3.603, 8.544], [0.558, 3.048, 8.566], [3.46, 4.846, 8.564], [6.916, 9.828, 6.281], [5.044, 2.82, 12.854], [4.51, 5.644, 13.73], [0.179, 8.973, 6.135], [4.008, 6.889, 5.298], [3.392, 2.081, 8.586], [5.607, 4.732, 5.668], [1.138, 3.814, 11.473], [7.649, 8.38, 6.473], [3.836, 6.4, 8.442], [9.908, 4.815, 6.163], [5.872, 1.86, 6.019], [9.991, 9.349, 11.708], [5.21, 6.528, 7.59], [1.388, 7.676, 9.791], [0.236, 4.02, 14.271], [7.77, 8.082, 8.084], [5.448, 7.619, 10.717], [9.45, 6.659, 9.74], [9.162, 8.438, 5.836], [3.307, 0.58, 7.964], [8.016, 6.814, 9.038], [9.113, 0.095, 14.746], [10.115, 5.486, 14.083], [0.934, 4.253, 6.057], [1.673, 3.996, 15.006], [4.21, 3.451, 8.85], [7.23, 1.657, 9.648], [5.722, 10.488, 12.966], [1.092, 9.163, 9.172], [5.172, 10.56, 11.484], [0.987, 2.714, 5.436], [4.734, 3.378, 10.376], [1.383, 4.032, 7.587], [1.86, 5.415, 5.424], [4.829, 0.07, 7.712], [0.971, 2.946, 10.102], [7.912, 2.809, 10.416], [2.594, 0.757, 6.509], [7.766, 3.491, 6.504], [6.571, 7.376, 14.739], [0.278, 0.039, 5.628], [2.464, 6.873, 5.894], [3.845, 1.042, 11.387], [0.528, 1.597, 7.817], [0.291, 6.814, 10.654], [1.073, 1.298, 6.287], [6.615, 0.268, 15.728], [2.147, 3.666, 19.134], [8.474, 5.383, 18.963], [2.263, 8.885, 22.757], [0.793, 8.888, 21.364], [1.889, 1.78, 17.512], [8.763, 8.896, 21.156], [2.265, 1.883, 22.757], [8.485, 8.869, 19.023], [9.731, 1.608, 17.417], [4.502, 9.144, 17.483], [1.117, 0.136, 23.178], [9.763, 3.185, 15.311], [2.264, 5.381, 22.755], [10.181, 3.634, 21.642], [4.642, 3.581, 19.462], [7.518, 5.386, 22.741], [3.562, 7.134, 23.127], [4.927, 7.135, 21.651], [3.252, 1.879, 19.028], [3.561, 0.134, 23.132], [7.325, 3.728, 19.188], [9.942, 8.837, 17.614], [4.178, 7.284, 15.925], [8.764, 1.885, 21.159], [7.199, 5.372, 13.405], [0.796, 5.384, 21.358], [4.925, 0.135, 21.654], [3.154, 5.372, 19.094], [1.02, 10.406, 15.826], [1.678, 8.072, 14.833], [2.082, 7.148, 19.414], [3.51, 8.889, 21.171], [7.342, 7.063, 19.215], [9.879, 7.08, 19.524], [5.029, 3.574, 15.789], [4.706, 10.586, 19.536], [6.039, 8.886, 21.358], [4.928, 3.634, 21.651], [0.704, 0.151, 17.863], [4.681, 1.749, 17.549], [6.041, 1.883, 21.365], [9.864, 3.652, 19.332], [10.182, 7.136, 21.64], [3.311, 8.929, 19.155], [8.814, 7.138, 23.109], [6.371, 0.133, 23.176], [7.516, 8.887, 22.743], [8.767, 5.387, 21.156], [5.84, 7.142, 17.732], [1.117, 3.635, 23.178], [8.812, 0.138, 23.12], [3.513, 1.882, 21.171], [2.138, 10.585, 19.339], [8.418, 1.658, 15.692], [9.91, 0.158, 19.523], [7.519, 1.884, 22.747], [10.179, 0.138, 21.644], [3.561, 3.631, 23.127], [5.977, 0.123, 17.753], [8.535, 1.992, 19.061], [6.041, 5.386, 21.357], [6.372, 3.639, 23.172], [1.12, 7.133, 23.172], [4.68, 7.236, 19.423], [8.812, 3.637, 23.112], [0.646, 7.132, 17.955], [3.513, 5.381, 21.171], [5.774, 3.651, 17.704], [0.795, 1.886, 21.362], [6.373, 7.137, 23.171], [7.432, 0.197, 19.144], [8.474, 9.642, 12.054], [9.263, 8.062, 14.794], [3.131, 8.807, 15.852], [7.364, 9.368, 14.021], [5.125, 1.592, 14.779], [7.103, 3.432, 12.474], [7.059, 5.479, 17.186], [1.993, 8.767, 17.497], [1.909, 5.595, 17.356], [0.687, 3.612, 17.371], [8.464, 6.09, 15.262], [4.552, 5.372, 17.63], [0.511, 9.964, 12.843], [5.05, 9.19, 10.64], [3.517, 5.14, 15.524], [7.233, 2.107, 17.347], [2.652, 3.478, 11.928], [7.297, 2.365, 14.223], [0.16, 9.33, 14.593], [7.047, 8.786, 17.507], [9.725, 5.69, 17.306], [3.822, 10.274, 15.036]]}, "notes_on_the_results": {"known_limit": "Where our DFT code holds a lanthanide's 4f shell in the core, it uses pslibrary's PAW files with an added f projector. That projector was set by agreement with VASP, so a repeat in VASP isn't wholly independent. "}, "run_times": ["melt and quench of 2 cells with the learned potential PET-MAD, 64 runs (166 atoms): 2,088 to 6,981 s each on 4 vCPUs (AMD EPYC, Intel Xeon).", "r²SCAN relaxation in our DFT code, 127 runs (166 atoms): 126 to 1,321 s each on 16 vCPUs (AMD EPYC, Intel Xeon).", "HSE06 single point in our DFT code, 4 runs (166 atoms): 553 to 970 s each on 16 vCPUs (AMD EPYC, Intel Xeon)."]}